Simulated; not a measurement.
{"formula": "Ba4InIr3O12", "space_group": "C2/m", "property": "surface energy and work function", "of": {"face": "(0 0 1)", "termination": "half a plane of In, with O at 1.01 Å beneath it as cut"}, "method": {"name": "r²SCAN on a slab", "program": "dft", "known_error": "In our r²SCAN tests on four faces of Fe and Ni, work functions were 0.25 to 1.0 eV too low, and Fe's mean surface energy matched measurement; other magnets' are untested."}, "notes": ["The slab was started in the crystal's magnetic order, and no other was tried at the face.", "The surface stress is rough: in our test on one face of a metal, it went from 0.8 to 1.9 N/m with the mesh and the thickness.", "The moments are sizes, for each element's outermost atoms, however deep those lie. Each is within a sphere whose radius is about 0.4 of its atom's shortest bond, so a change in that bond at the face changes the value by that alone.", "The cut leaves half of one plane on each side, and a face that ends in a whole plane can have very different values.", "The cut breaks 20.4 Ba–O (2.75 to 3.14 Å) and 10.2 In–O (2.14 to 2.15 Å) bonds per nm², for the two new faces together.", "The slab is bare and stoichiometric. A learned potential (PET-OMat) chose its cut and starting positions, from which r²SCAN relaxed it. A reconstruction may have been missed, and no other thickness was tried.", "The values leave out spin–orbit coupling.", "The remaining notes are on the crystal's structure and ground state.", "The ground state's band edges weren't searched for again with spin–orbit coupling, so its gap with that may be too wide. The ground state's two gaps alone don't show whether spin–orbit coupling has inverted the bands.", "Without a U, r²SCAN can turn an insulating oxide or halide with moments into a metal.", "The magnetic orders were compared without spin–orbit coupling, which is strong on Ir, and can change which is lowest.", "r²SCAN can give a metal moments that are too large, or that the real one lacks, and can choose the wrong order."], "structure": {"cell": {"a": 10.159, "b": 5.792, "c": 10.41, "beta": 111.26}, "sites": [["Ba", "4i", 0.1295, 0, 0.3806], ["Ba", "4i", 0.2833, 0, 0.8658], ["In", "2a", 0, 0, 0], ["Ir", "2d", 0, 0.5, 0.5], ["Ir", "4i", 0.4223, 0, 0.2395], ["O", "4i", 0.2251, 0, 0.1041], ["O", "4i", 0.3765, 0, 0.6153], ["O", "8j", 0.0212, 0.2584, 0.8623], ["O", "8j", 0.1231, 0.2695, 0.6369]], "relaxed_in": "r²SCAN", "starting_structure": "a guess, made by putting other elements into another crystal's structure, and relaxing or resizing it with learned potentials", "slab": {"atoms": 80, "thickness_A": 19.4, "surface_cell": {"a": 5.79, "b": 10.16, "gamma": 90.0}}}, "values": {"surface_energy_J_per_m2": 1.09, "work_function_eV": 4.58, "tensile_surface_stress_averaged_over_directions_N_per_m": 0.5, "outer_atoms_move_out_from_slab_middle_A": {"In": 0.2}, "moment_within_spheres_of_topmost_atoms_μB": {"Ir": 0.79}, "their_moment_within_spheres_in_the_crystal_μB": {"Ir": 0.47}}, "ground_state": {"method": "r²SCAN", "program": "dft", "energy_above_hull_meV_per_atom": 0, "magnetic_order": "antiferromagnetic"}, "notes_on_the_results": {"notes": ["Another cut of this face gives 1.11 J/m², as the mean of its two sides.", "The remaining notes are on the crystal's structure and ground state.", "The ground state's Fermi level lies about 0.4 eV below a gap of about 0.3 eV, with 4 holes between them for every 40 atoms."]}, "run_times": {"this_property": ["The learned potential PET-OMat, first guess at the structure, which DFT may not use (40 atoms): 9 s on 4 vCPUs (AMD EPYC).", "The learned potential PET-OMat, screening and relaxations of candidate slabs, 5 runs: from 11 s (at most 96 atoms) to 11 min (at most 159 atoms, 8 faces) on 16 vCPUs, summing to 21 min.", "r²SCAN relaxation in a fixed cell, 6 runs (spin-polarised, cell with vacuum): from 2.9 min (40 atoms, 49 k-points, 6 steps) to 25 min (120 atoms, 14 k-points, 9 steps) on 16 vCPUs, summing to 78 min.", "r²SCAN single point, 10 runs (spin-polarised): from 2.8 min (40 atoms, 100 k-points, cell with vacuum) to 16 min (120 atoms, 30 k-points, cell with vacuum) on 16 vCPUs, summing to 88 min.", "Together these used 50 vCPU-hours.", "These runs were for 6 cuts of its faces together."]}}